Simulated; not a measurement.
{"formula": "Ag3BiTe4", "space_group": "Pmn2_1", "property": "band gap", "method": {"name": "HSE06, without phonons or spin–orbit coupling", "program": "dft", "known_error": "In our tests HSE06 closed several narrow gaps, of up to 0.3 eV, and an optical one of 0.75 eV. A zero can also be false where the real crystal has a lower symmetry."}, "notes": ["The calculation keeps the crystal's symmetry, so it could miss a gap that needs orbitals or charges to order, or atoms to pair."], "structure": {"cell": {"a": 9.006, "b": 7.851, "c": 7.524}, "sites": [["Ag", "2a", 0, 0.1609, 0], ["Ag", "4b", 0.2467, 0.3288, 0.4908], ["Bi", "2a", 0, 0.8327, 0.4956], ["Te", "2a", 0, 0.1795, 0.6351], ["Te", "2a", 0, 0.8283, 0.1046], ["Te", "4b", 0.2365, 0.3457, 0.1273]], "relaxed_in": "r²SCAN+rVV10", "starting_structure": "a calculated one from the Alexandria database"}, "values": {"band_gap_eV": 0.0, "band_gap_with_spin_orbit_eV": null}, "ground_state": {"method": "r²SCAN+rVV10", "program": "dft", "energy_above_hull_meV_per_atom": 148, "band_gap_eV": 0.0, "band_gap_with_spin_orbit_eV": 0.0, "magnetic_order": "none"}, "notes_on_the_results": {"notes": ["HSE06 with spin–orbit coupling wasn't run, since so plain a metal would have no gap with it either.", "The remaining notes are on the crystal's structure and ground state.", "Another structure of this formula, one from Alexandria in space group C2/m, lies 104 meV per atom below the crystal."]}, "run_times": {"this_property": ["HSE06 single point with band energies (16 atoms, 36 k-points, bands at 10 k-points): 70 s on 32 vCPUs (Intel Xeon).", "HSE06 single point (16 atoms, 36 k-points): 49 s on 32 vCPUs (AMD EPYC).", "Together these used 63 vCPU-minutes."]}}